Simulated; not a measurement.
{"formula": "La3Al2", "space_group": "Immm", "property": "Bader charges", "method": {"name": "r²SCAN, with Bader's analysis of the density", "program": "our DFT code", "known_error": "In our tests on over 100 crystals, our DFT code's and VASP's mean charges of an element differed by 0.01 e in the median, and by about 0.3 e at most, in perchlorates, where our DFT code's match a calculation with all the electrons."}, "notes": ["Sites are numbered by element in the order of the structure's list, and are given only where an element's atoms differ by 0.05 e or more.", "A Bader charge is not an oxidation state: in a salt it's usually smaller, and in an alloy it also counts how the atoms share the space.", "Our own script averages the atoms' charges, and gives any maximum of the density on a bond between two like atoms of a non-metal or metalloid to those atoms.", "Electrons between the atoms, as in an electride, count as an atom's unless the density has a maximum there."], "structure": {"cell": {"a": 5.215, "b": 7.219, "c": 7.772}, "sites": [["La", "2a", 0, 0, 0], ["La", "4j", 0.5, 0, 0.2997], ["Al", "4h", 0, 0.1846, 0.5]], "relaxed_in": "r²SCAN", "starting_structure": "a calculated one from the Alexandria database"}, "values": {"mean_charges_e": {"La": 0.89, "Al": -1.33}, "charges_of_unlike_sites_e": {"La1": 1.0, "La2": 0.83}, "mean_basin_volumes_Å3": {"La": 27.4, "Al": 32.0}}, "ground_state": {"method": "r²SCAN", "program": "our DFT code", "energy_above_hull_meV_per_atom": 10, "magnetic_order": "none"}, "run_times": {"this_property": ["Our DFT code, r²SCAN single point with Bader charges (5 atoms, 640 k-points): 8 s on 4 vCPUs (AMD EPYC)."]}}